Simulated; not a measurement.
{"formula": "MgCd2ZnSe4", "space_group": "I-4", "property": "point defect", "of": {"defect": "Cd on Zn's site"}, "method": {"name": "r²SCAN+rVV10 supercell at one k-point, searched from several starting structures in PBEsol, corrected for its size, and set against HSE06's band edges", "program": "VASP 6.6.1, with our DFT code for the band edges and the permittivity, and pydefect 0.10.1 for the correction", "known_error": "This sort of defect wasn't checked systematically, but donors' levels deeper than 0.1 eV were 0.4 eV from measured ones on average, and anion vacancies' 0.6 eV; formation energies were 0.5 eV off for Schottky and Frenkel pairs, nearly all in halides, and a like calculation of neutral oxygen vacancies was 0.8 eV off."}, "notes": ["Charges from +2 to −2 were calculated, in a supercell of 48 atoms whose images lie 11.1 Å apart. There, at one mean-value k-point, away from Γ, VASP relaxed 13 defect structures with PBEsol, and then, with r²SCAN+rVV10, the best at each charge that the defect held. A relaxation stops, often at its first step in the second functional, once it is predicted to gain under 4 meV more in the first or 8 meV in the second, and that gain is counted. One that runs out of steps may have up to 50 meV left. The size correction (after Kumagai and Oba) uses a static permittivity of 8.8.", "An electron that might trap itself beside it wasn't sought. Only the nearest neighbours are listed, so longer bonds may be left out.", "The remaining notes are on the crystal's structure and ground state.", "The gap in r²SCAN+rVV10 is typically 20 to 30% too narrow, by our tests."], "values": {"host_band_gap_eV": 2.23, "stable_charges": [0], "transition_levels": [], "formation_energy_with_fermi_level_at_valence_band_top_eV": {"+2": 0.94, "0": 0.04}, "formation_energy_with_fermi_level_in_mid_gap_eV": 0.04, "growth_for_these_energies": {"favours_the_defect": "most", "chemical_potentials_from_elements_at_0_K_eV": {"Cd": 0.0, "Zn": -0.2}, "in_equilibrium_with": ["the phases into which the crystal would decompose, in its place", "solid CdSe from the Materials Project", "solid MgSe from the Materials Project"]}}, "structure": {"cell": {"a": 5.946, "c": 11.843}, "sites": [["Mg", "2a", 0, 0, 0], ["Cd", "2b", 0, 0, 0.5], ["Cd", "2c", 0, 0.5, 0.25], ["Zn", "2d", 0, 0.5, 0.75], ["Se", "8g", 0.2299, 0.2579, 0.8716]], "relaxed_in": "r²SCAN+rVV10", "starting_structure": "a calculated one from the Open Quantum Materials Database"}, "ground_state": {"method": "r²SCAN+rVV10", "program": "our DFT code", "energy_above_hull_meV_per_atom": 12, "magnetic_order": "none"}, "notes_on_the_results": {"notes": ["Aligned by the mean electrostatic potential, HSE06's valence-band top lies 0.30 eV below r²SCAN+rVV10's, and its conduction-band bottom 0.21 eV above r²SCAN+rVV10's, whose gap is 1.72 eV with the supercell's settings. Unless it is said below, a deep level stays put while those edges move, so its depth changes by that edge's shift.", "The defect is neutral at every Fermi level, with no level in the gap. No positive state was found to be stable in the gap (though the crossing (+2/0) lies only 0.45 eV inside the valence band).", "At a charge of 0, it has 4 Se at 2.61 Å, where Zn had 4 Se at 2.45 Å.", "These energies put the crystal 12 meV per atom above its competing phases of other formulas, which is within the functional's error, so it is taken as level with them, which narrows the chemical potentials' range or fixes them."]}, "run_times": {"this_property": ["Our DFT code, r²SCAN single point, 2 runs (8 atoms): 6 s (4×4×4 k-mesh) and 14 s (200 k-points) on 4 vCPUs.", "Our DFT code, r²SCAN single point with band energies, 3 runs (8 atoms): from 11 s (4×4×4 k-mesh, bands at 62 k-points) to 14 s (5×5×5 k-mesh, bands at 4 k-points) on 4 vCPUs, summing to 39 s.", "Our DFT code, HSE06 single point (8 atoms, 4×4×4 k-mesh): 39 s on 16 vCPUs (AMD EPYC).", "Our DFT code, r²SCAN DFPT Γ-point phonons, permittivity and Born charges with their ground state (8 atoms, 75 k-points, further k-points of its own for the field's response): 43 s on 16 vCPUs (AMD EPYC).", "pydefect, finite-size charge corrections, 13 runs: 2 to 3 s each on 4 vCPUs, summing to 29 s.", "Its runs, timed or not, include those on the perfect crystal, and any on an element, but not those behind its hull of competing phases."]}}